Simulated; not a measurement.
{"property": "adsorption energy beyond DFT", "adsorbate": "H2S", "adsorbate_name": "hydrogen sulfide", "adsorbate_formula": "H2S", "surface": "bare Ru(0001)", "series": ["Adsorption of the hydrides of Si, P, S and Cl on bare Ru(0001), changing the element", "Adsorption of the hydrides of group 16 on bare Ru(0001), changing the element", "Adsorption of H2S and the thiols, RSH, on bare Ru(0001), changing the group R", "Adsorption of H2S on the close-packed faces of bare metals, changing the metal", "Adsorption of H2S on the metals, nitrides and oxides that meet in selective deposition, changing the surface", "Adsorption of H2S on Ru(0001), changing how the surface is ended"], "definition": "The energy of the slab with one adsorbate, less those of the relaxed clean slab and the free adsorbate, so that a negative one means binding. It has no zero-point, thermal or spin–orbit term.", "slab": "The slab was cut from the bulk crystal, with 4 atomic layers. The lowest 2 are held at the bulk's places. Its cell has 64 Ru, and one adsorbate on one side, which is 0.99 per nm².", "structures": "A value beyond DFT is from single points on r²SCAN+rVV10's lattice and structures, and not at its own minimum. The structure with the adsorbate is the lowest found in which it stays whole, from poses that learned potentials proposed. Its S is bonded to 2 Ru of the surface.", "methods": {"RPA": "Exact exchange and the RPA's correlation on PBEsol's orbitals, with PAW, cutoffs of 570 eV for the orbitals and 200 eV for the response, and the DFT code's own corrections for that cutoff and for the mesh. It takes the whole slab, without spin, in a cell 22 Å high, with a shifted 2×2 mesh, and the free adsorbate in a box. The slab has Fermi–Dirac smearing of 0.1 eV.", "the functionals": "Plane-wave PAW DFT, with a dipole correction and Gaussian smearing of 0.2 eV, extrapolated to none. r²SCAN+rVV10 relaxed the slabs at a cutoff of 570 eV with a shifted 2×2 mesh, and their energies are single points with a shifted 3×3 mesh. rev-vdW-DF2, vdW-DF2 and RPBE each relaxed the lowest structure and its references again, with no search of its own (so a looser form may be lower in it) and with the slab scaled to its own lattice, at 510 eV (570 for vdW-DF2). The free adsorbate is in a box, at Γ with 0.01 eV of smearing. The DFT code's cutoffs are the middle of a smooth edge, and its single points have its search for lower electronic states. The slab's runs have no spin."}, "known_errors": {"beyond DFT": "Against 16 measured energies of NH₃ and small organic molecules on Cu, Ag, Au and Pt, RPA erred by 0.12 eV (18%) on average, and missed our marks for changes between like cases; r²SCAN+rVV10 erred by 0.22 eV (31%) in the same cases. In tests of convergence alone, a finer mesh or a higher response cutoff moved the RPA by 0.01 eV (1%) on average.", "the functionals": "Against 16 measured energies of NH₃ and small organic molecules on Cu, Ag, Au and Pt, r²SCAN+rVV10 failed our check. It missed them by 0.22 eV on average (31% of their mean), always binding too strongly, and changes between like cases by 0.22 eV (42%). The other methods' errors in the energies were 11% in rev-vdW-DF2, 34% in vdW-DF2 and 55% in RPBE (4 cases). Against the RPA on its own structures, on Cu, Ru, Mo and TiN, r²SCAN+rVV10 bound molecules more strongly by 0.42 eV on average (44%, in 38 cases), and atoms and radicals by 0.45 eV (12%, in 17). rev-vdW-DF2 did so by 21% and 13%. In 70 random cases, two searches that were at least as thorough as this one differed by over 0.05 eV in five (by up to 1.2 eV, or about 50%), and in a sixth only one of them found a minimum with the molecule whole. So a lower structure is missed in a few per cent or more. In 25 cases, 1.3 to 2 times the area moved the energy by 0.02 eV on average (1%), and 0.19 at most. On ten metallic faces two more held layers moved CO's and O's energies by 0.06 eV on average (2%), and by 0.13 at most."}, "notes": ["In r²SCAN+rVV10 the search also met a lower product of a reaction, so the whole adsorbate is at best metastable."], "adsorption_energy_eV": {"RPA": -0.92, "r²SCAN+rVV10": -1.33, "rev-vdW-DF2": -1.17, "vdW-DF2": -0.48, "RPBE": -0.54}, "agreement": "All the methods agree on the sign.", "structure": {"about": "In Å, from the slab's nearest atom, with z along the outward normal.", "cell_ang": [[10.788, 0.0, 0.0], [-5.394, 9.343, 0.0], [0.0, 0.0, 23.0]], "adsorbate": ["S 1.36 -0.03 1.87", "H 1.36 0.97 2.80", "H 1.37 -1.02 2.81"], "nearest_atoms_of_the_slab": ["Ru 0.00 0.00 0.00", "Ru 2.73 0.00 0.00", "Ru 1.36 -2.41 -0.08", "Ru 1.37 2.39 -0.07", "Ru -1.34 -2.36 -0.06", "Ru 4.07 -2.36 -0.07", "Ru 1.37 0.76 -2.12", "Ru -1.34 2.33 -0.07", "Ru 4.07 2.34 -0.07", "Ru 0.02 -1.57 -2.12"]}, "run_times": ["the RPA on PBEsol's orbitals, in the DFT code, 3 runs (3 to 67 atoms): 19 to 152 s each on one H200."]}